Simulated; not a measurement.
{"formula": "Ni2RuRh5", "space_group": "I4/mmm", "property": "electric field gradients and quadrupole couplings", "method": {"name": "r²SCAN", "program": "our DFT code", "known_error": "In our tests on 74 crystals, none a known magnet or with a U, 83 quadrupole couplings lay typically 10% from the measured ones, but small ones can be far off, and in four salts with nearly degenerate d orbitals Fe's Mössbauer splittings were mostly 1.6 to 3 times too large."}, "notes": ["The gradients are for atoms at rest. Vzz is the tensor's principal value of largest size. A coupling is the size of eQVzz/h, for the isotope's tabulated quadrupole moment Q (Stone, IAEA, INDC(NDS)-0833, 2021). A site's number counts its element's sites in the structure's order.", "The gradient at Ni is less sure than the known error says. In our repeats of gradients over 0.3 × 10²¹ V/m² that passed our other checks, our DFT code's and VASP's sizes differed by over a quarter at 17 of 48 sites of Ni and 12 of 44 of Ir, against 4% of all others.", "The gradients are those of the magnetic state, whose order, uneven filling of the orbitals or slight distortion can give a site a gradient or an asymmetry that the structure's symmetry forbids. Where it makes a site's atoms differ, the largest is given. An NQR line leaves out the hyperfine field of that order, which would split it.", "The remaining notes are on the crystal's structure and ground state.", "r²SCAN can give a metal moments that are too large, or that the real one lacks, and can choose the wrong order."], "caution": "Some of these results are doubtful; see the notes after them.", "values": {"sites": {"Ni": {"Vzz_1e21_V_per_m2": 0.4, "asymmetry": 0.32, "Vzz_axis": "along c", "isotope": "61Ni", "quadrupole_coupling_size_MHz": 1.58, "highest_NQR_line_MHz": 0.805}, "Ru": {"Vzz_1e21_V_per_m2": 0.63, "asymmetry": 0.0, "isotope": "101Ru", "quadrupole_coupling_size_MHz": 7.01, "highest_NQR_line_MHz": 2.1}, "Rh1": {"Vzz_1e21_V_per_m2": 0.14, "asymmetry": 0.0}, "Rh2": {"Vzz_1e21_V_per_m2": 0.41, "asymmetry": 0.51}}}, "structure": {"cell": {"a": 5.318, "c": 7.449}, "sites": [["Ni", "4c", 0, 0.5, 0], ["Ru", "2a", 0, 0, 0], ["Rh", "2b", 0, 0, 0.5], ["Rh", "8f", 0.25, 0.25, 0.25]], "relaxed_in": "r²SCAN", "starting_structure": "a calculated one from the Alexandria database"}, "ground_state": {"method": "r²SCAN", "program": "our DFT code", "energy_above_hull_meV_per_atom": 60, "magnetic_order": "ferromagnetic"}, "notes_on_the_results": {"notes": ["At Ni, a coarser mesh of k-points changes the gradient by 18%.", "By Löwdin's projections, Ni's d orbitals hold 8.68 electrons, and dxy + dx²−y² − (dxz + dyz)/2 − dz² is +0.01, with z along the axis of Vzz. These counts move charge from anions to cations, so they compare only between sites with like neighbours, and to about 0.03 electron. A positive imbalance makes Vzz more positive, but uneven p orbitals, which aren't counted, often outweigh it.", "At Ru, Rh1 and Rh2, a coarser mesh of k-points may change the gradient by up to a quarter, or by 0.04 × 10²¹ V/m² where it is small.", "The remaining notes are on the crystal's structure and ground state.", "The ground state leaves out spin–orbit coupling, which is strong on Ru, and can change or remove the moments, and with them the order and any gap."]}, "run_times": {"this_property": ["Our DFT code, r²SCAN single point with electric field gradients, 2 runs (8 atoms, spin-polarised): 27 s (12×12×12 k-mesh) and 63 s (16×16×16 k-mesh) on 16 vCPUs (AMD EPYC).", "Our DFT code, r²SCAN single point (8 atoms, 10×10×10 k-mesh, spin-polarised): 72 s on 4 vCPUs (AMD EPYC).", "Together these used 29 vCPU-minutes."]}}